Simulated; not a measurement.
{"material": "amorphous Si₁₂Se₈₈", "nominal_atomic_percent": {"Se": 88.0, "Si": 12.0}, "how_its_cells_were_made": "A learned potential (a NEP) cooled 6 melts of about 100 atoms (starting temperature 1200 K) at 0.7 K/ps, under 0.3 GPa, and another, PET-MAD, annealed them. VASP, in r²SCAN+rVV10 without spin, then relaxed each glass's atoms and volume at 0 K. The melts were cooled under a load, which was chosen to bring six trial glasses near their measured densities. So fast a quench leaves more disorder than a real glass has, and the composition may really crystallise or unmix.", "cell": "Number 3 of 6. One cell's values scatter about the glass's.", "atoms_in_the_cell": {"Se": 88, "Si": 12}, "structure": {"method": "A learned potential's quench, last relaxed in r²SCAN+rVV10 by our DFT code.", "cubic_cell_side_angstrom": 14.656, "positions_angstrom": {"Se": [[6.9, 8.82, 13.4], [11.37, 12.23, 8.41], [11.64, 7.29, 4.22], [11.31, 13.47, 4.3], [13.43, 1.79, 10.66], [13.49, 12.64, 4.06], [9.52, 4.06, 14.42], [9.55, 5.85, 9.55], [6.7, 3.43, 9.25], [11.99, 10.84, 1.93], [1.87, 2.33, 7.29], [13.04, 2.34, 6.11], [8.52, 10.28, 10.33], [10.29, 1.23, 7.69], [4.11, 14.29, 6.91], [4.96, 10.94, 8.07], [3.28, 0.97, 3.72], [2.16, 1.8, 13.81], [3.22, 12.85, 12.32], [13.22, 1.31, 12.93], [10.45, 11.1, 11.29], [13.41, 9.04, 1.3], [3.89, 14.54, 10.86], [13.17, 9.51, 6.56], [12.56, 7.94, 10.35], [1.78, 0.99, 10.59], [11.76, 4.71, 13.92], [2.15, 4.16, 2.1], [1.28, 10.34, 3.89], [4.38, 3.08, 9.49], [4.53, 8.38, 5.24], [6.49, 12.27, 4.94], [5.75, 0.91, 0.53], [2.01, 14.4, 0.32], [6.73, 11.55, 11.17], [11.28, 10.94, 6.42], [7.85, 7.66, 4.33], [9.96, 2.06, 9.85], [7.72, 13.44, 8.07], [7.61, 0.38, 3.5], [11.49, 0.78, 2.96], [7.51, 1.92, 1.7], [8.36, 10.96, 5.75], [14.2, 6.95, 8.94], [12.41, 14.63, 1.02], [7.35, 1.47, 5.55], [6.49, 5.74, 1.07], [1.37, 0.36, 2.48], [1.13, 0.35, 8.45], [0.61, 2.2, 5.32], [4.06, 2.9, 2.54], [1.71, 9.77, 7.5], [5.76, 4.96, 5.72], [7.56, 12.22, 0.61], [0.07, 13.0, 6.1], [13.28, 4.05, 2.78], [2.35, 6.01, 10.66], [9.6, 4.47, 3.64], [12.11, 14.39, 7.88], [2.18, 10.46, 0.17], [9.76, 7.6, 1.15], [5.39, 9.32, 1.95], [0.04, 2.76, 14.04], [0.21, 5.01, 10.04], [9.02, 5.25, 7.33], [1.18, 6.43, 5.12], [3.24, 11.55, 4.55], [2.38, 5.78, 7.07], [5.64, 6.95, 8.63], [3.68, 9.37, 11.47], [3.66, 4.28, 11.42], [10.47, 9.93, 13.38], [12.76, 5.67, 1.11], [12.45, 4.61, 6.37], [8.77, 9.81, 3.78], [6.88, 13.94, 13.87], [10.64, 7.91, 9.07], [8.03, 6.88, 12.57], [13.72, 11.85, 13.43], [0.37, 8.14, 12.95], [11.81, 3.46, 10.24], [3.59, 6.9, 14.21], [2.49, 6.21, 3.23], [7.18, 13.71, 10.32], [2.25, 11.17, 10.99], [5.1, 1.71, 6.15], [10.63, 13.56, 14.45], [5.39, 11.13, 0.46]], "Si": [[9.63, 6.73, 3.29], [11.78, 5.01, 4.23], [0.01, 9.96, 14.28], [11.68, 11.54, 14.43], [4.48, 6.63, 6.68], [5.6, 7.73, 0.29], [0.34, 10.74, 5.95], [6.78, 5.17, 7.77], [3.64, 10.17, 6.35], [5.79, 12.79, 7.04], [8.49, 6.1, 14.65], [2.54, 8.73, 13.35]]}}, "density": {"method": "The volume that VASP's r²SCAN+rVV10 gave after the learned potential's quench.", "known_error": "It was about 4% under the measured density in 32 chalcogenide glasses and films.", "g_per_cm3": 3.84}, "thermal_conductivity": {"method": "Calculated by the harmonic theory of Allen and Feldman, in r²SCAN+rVV10 without spin, by our plane-wave PAW DFT code. That relaxed the cell's atoms again at its volume, to 0.003 eV/Å, and found its force constants by perturbation theory, at 300 eV and Γ. They were interpolated to 4×4×4 wavevectors, with the long-ranged forces of the Born charges. A mode's diffusivity sums its couplings to the others by the heat flux, and we gave that sum's delta function a Gaussian's standard deviation of 0.39 meV, which is four spacings of the lower half of the modes. The modes have Bose–Einstein statistics, and the structure is frozen at every temperature. Anharmonicity, the long free paths of sound waves, any electrons' heat and a film's interfaces are left out.", "known_error": "It usually reads low, and it failed its check on changes. For about 35 chalcogenide glasses and films at room temperature, it gave a median of about 0.75 of the measured value, and 0.6 to 1.15 for eight in ten. Most bulk selenides read about 0.7, as did Ge₂Sb₂Te₅, the best-measured film, while one laboratory's films and two Te-rich glasses mostly read high. It followed the changes among bulk Ge–Ga–Se glasses, but among like tellurides it did worse than assuming none. Other temperatures are unchecked, and many such glasses soften or crystallise below 600 K.", "at_300_k_w_per_m_k": 0.129, "along_x_y_and_z_at_300_k_w_per_m_k": [0.157, 0.111, 0.119], "by_temperature_w_per_m_k": {"100 K": 0.118, "150 K": 0.124, "200 K": 0.127, "250 K": 0.128, "300 K": 0.129, "400 K": 0.13, "500 K": 0.131, "600 K": 0.131}}, "dielectric_response": {"method": "Perturbation theory in r²SCAN+rVV10 by our DFT code, on one shifted k-point, with the ions' part from the harmonic modes at Γ. One soft mode can dominate that part in a cell.", "known_error": "These weren't checked against measurements, and defect levels in a quenched cell's gap can inflate them. In 99 chalcogenide cells the electronic constant was a median 6% above that of a method in VASP, and the static one 9%.", "electronic_dielectric_constant": 6.08, "static_dielectric_constant": 7.19, "mean_born_charges_e": {"Se": -0.31, "Si": 2.3}}, "run_times": ["r²SCAN+rVV10 relaxation, perturbation theory with a field and Allen–Feldman sums in our DFT code (100 atoms): 1,105 s on 16 vCPUs (AMD EPYC)."]}